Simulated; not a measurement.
{"formula": "MgSO4·5H2O", "space_group": "P-1", "property": "refractive index and optical absorption", "method": {"name": "r²SCAN+rVV10 by independent particles, moved to HSE06's gap, without excitons, local fields, phonons or spin–orbit coupling", "program": "dft", "known_error": "In our tests on 54 crystals with direct gaps over 1.2 eV, it missed the refractive index measured below the gap by 3% on average, while Abbe numbers were about a quarter too high, and absorption near the edge was often only half the measured."}, "notes": ["Local fields would lower the index and the absorption most for light polarised perpendicular to its chains.", "The onsets share the error of HSE06's gap. In our tests on 19 crystals other than halides to which it gave over 6 eV, HSE06 missed the measured gap, mostly an edge of absorption, by 0.65 eV on average, and was usually too narrow.", "The remaining notes are on the crystal's structure and ground state.", "The gap in r²SCAN+rVV10 is typically 20 to 30% too narrow, by our tests."], "caution": "The crystal's structure or ground state is in some doubt; see the notes after the results.", "structure": {"cell": {"a": 5.488, "b": 6.603, "c": 10.523, "alpha": 69.03, "beta": 82.24, "gamma": 78.84}, "sites": [["Mg", "1a", 0, 0, 0], ["Mg", "1b", 0, 0, 0.5], ["H", "2i", -0.0207, 0.4082, 0.348], ["H", "2i", 0.1946, 0.249, 0.5799], ["H", "2i", 0.1574, 0.8182, 0.7942], ["H", "2i", 0.2177, 0.3186, 0.9841], ["H", "2i", 0.2931, 0.6208, 0.6383], ["H", "2i", 0.2618, 0.3068, 0.8351], ["H", "2i", 0.1712, 0.4849, 0.1277], ["H", "2i", 0.4306, 0.0779, 0.5831], ["H", "2i", 0.2553, 0.2335, 0.2054], ["H", "2i", 0.3766, 0.7587, 0.8859], ["S", "2i", 0.2848, 0.7705, 0.2808], ["O", "2i", 0.1251, 0.7042, 0.6402], ["O", "2i", 0.1385, 0.294, 0.9134], ["O", "2i", 0.2753, 0.1393, 0.5389], ["O", "2i", 0.2162, 0.8532, 0.8657], ["O", "2i", 0.0903, 0.6323, 0.3426], ["O", "2i", 0.2475, 0.9502, 0.3415], ["O", "2i", 0.2725, 0.8749, 0.1318], ["O", "2i", 0.2964, 0.3584, 0.1264], ["O", "2i", 0.4657, 0.3572, 0.6903]], "relaxed_in": "r²SCAN+rVV10", "starting_structure": "a calculated one from the Materials Project"}, "values": {"refractive_index_at_long_wavelengths": 1.5, "electronic_permittivity": 2.26, "refractive_index_at_589_nm": 1.51, "refractive_index_at_589_nm_by_polarisation": {"at 55° from b": 1.5, "at 33° from c": 1.51, "at 33° from a": 1.53}, "birefringence_at_long_wavelengths": 0.025, "birefringence_at_589_nm": 0.025, "abbe_number": 90, "onset_of_direct_absorption_at_1_per_μm_eV": 8.2, "onset_above_band_gap_eV": 1.1, "onset_of_direct_absorption_at_10_per_μm_eV": 9.12, "direct_absorption_at_589_nm_per_μm": 0, "efficiency_of_an_ideal_solar_cell_0.5_μm_thick_by_direct_absorption_percent": 0.0}, "measured": ["Measured: refractive index 1.512 (pentahydrite, at 589 nm, middle principal value).", "Measured: refractive index 1.493 (pentahydrite, at 589 nm, greatest principal value).", "Measured: refractive index 1.482 (pentahydrite, at 589 nm, least principal value)."], "ground_state": {"method": "r²SCAN+rVV10", "program": "dft", "energy_above_hull_meV_per_atom": 12, "magnetic_order": "none"}, "notes_on_the_results": {"notes": ["Every transition is moved up by 1.31 eV, which makes the least direct gap 7.11 eV, as in HSE06. That is also its band gap.", "The transition across r²SCAN+rVV10's least direct gap, at Γ, is forbidden or nearly so: its Kane energy 2|p|²/m is under 0.01 eV. The first transition at that point whose mean Kane energy is 1 eV or more lies 1.09 eV higher.", "Direct absorption that is under 1 per μm, but can still matter in a thick piece, begins at the least direct gap of 7.11 eV.", "Some polarisation reaches 1 per μm at 8.17 eV, and at 8.53 eV all of them do, a spread of 0.36 eV. The first polarisation lies at 33° from b and the last at 50° from b, 80° apart.", "Up to 14 eV, the mean ε₂, smoothed, has a peak of 2.5 at 11.2 eV.", "The remaining notes are on the crystal's structure and ground state.", "The crystal's relaxation moved far from the starting structure.", "Another structure of this formula, a measured one (COD 9007552) in space group P-1 too but with its atoms arranged differently, lies 11 meV per atom below the crystal."]}, "run_times": {"this_property": ["HSE06 single point with band energies (42 atoms, 18 k-points, bands at 6 k-points): 33 s on 16 vCPUs (AMD EPYC).", "r²SCAN+rVV10 single point with independent-particle optics, 2 runs (42 atoms, 60 k-points): 21 s (1 k-point for the optics, 69 empty bands) and 5.0 min (97 empty bands) on 16 vCPUs (AMD EPYC).", "Together these used 94 vCPU-minutes."]}}